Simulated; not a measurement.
{"formula": "RbCrUO6(NO3)", "space_group": "P2_1/c", "property": "effective masses", "method": {"name": "r²SCAN without spin–orbit coupling or phonons, as the bare bands' conductivity masses, averaged over each edge's carriers at 300 K", "program": "The DFT code and BoltzTraP2 26.3.1"}, "notes": ["A carrier's mass is the harmonic mean over directions.", "The distance to the next band is the least at one k-point, among the states within 0.1 eV of the edge.", "A density-of-states mass gives the effective density of states at 300 K, and can lie under the conductivity mass where a band isn't parabolic.", "Values are capped at 50 mₑ. A heavier mass is only rough, and the interpolation's noise can make it far too light.", "In reality an actinide's 5f bands are much changed by spin–orbit coupling and by correlation, which are left out, so the figures for any edge that is made of them are only a rough guide.", "Coordinates of k are in the reciprocal axes of the conventional cell.", "The remaining notes are on the crystal's structure and ground state.", "Where empty 5f levels set the gap, that in r²SCAN can be far narrower than a hybrid functional's, and we haven't tested it against measurement.", "With spin–orbit coupling a gap in r²SCAN is usually too narrow, so it needn't be nearer the real one than the gap without."], "caution": "Some of these results are doubtful; see the notes after them.", "values": {"electron_mass_mₑ": 15, "electron_masses_by_direction_mₑ": {"along b": 9.5, "along c": 9.9, "normal to the bc plane": "over 50"}, "electron_density_of_states_mass_mₑ": 13, "effective_density_of_conduction_states_at_300_K_per_cm3": 1.2e+21, "conduction_bottom_at": "near k = (0, 0.39, 0)", "distance_to_the_next_conduction_band_eV": 0.0, "hole_mass_mₑ": 9.1, "hole_masses_by_direction_mₑ": {"along b": 6.5, "at 2° from c": 6.8, "at 2° from the normal to the bc plane": 34}, "hole_density_of_states_mass_mₑ": 6.1, "effective_density_of_valence_states_at_300_K_per_cm3": 3.8e+20, "valence_top_at": "Γ", "distance_to_the_next_valence_band_eV": 0.0}, "structure": {"cell": {"a": 10.018, "b": 7.366, "c": 14.31, "beta": 122.61}, "sites": [["Rb", "4e", 0.1747, 0.0657, 0.1812], ["Cr", "4e", 0.3652, 0.5719, 0.3173], ["U", "4e", 0.326, 0.7031, 0.047], ["N", "4e", 0.1354, 0.1275, 0.4404], ["O", "4e", 0.053, 0.2412, 0.8948], ["O", "4e", 0.1443, 0.6729, 0.4857], ["O", "4e", 0.1799, 0.0209, 0.3921], ["O", "4e", 0.1844, 0.0856, 0.5405], ["O", "4e", 0.2325, 0.0783, 0.7776], ["O", "4e", 0.33, 0.6954, 0.2089], ["O", "4e", 0.3634, 0.7059, 0.4093], ["O", "4e", 0.459, 0.5284, 0.6265], ["O", "4e", 0.4934, 0.0787, 0.3871]], "relaxed_in": "r²SCAN", "starting_structure": "a calculated one from the Materials Project"}, "ground_state": {"method": "r²SCAN", "program": "dft", "energy_above_hull_meV_per_atom": 0, "magnetic_order": "none"}, "notes_on_the_results": {"notes": ["Electrons, whose edge lies at a point near k = (0, 0.39, 0): 9.54 mₑ along b, 9.90 along c and over 1500 normal to the bc plane, with a harmonic mean of 14.5. Their density-of-states mass, with all bands and valleys, is 13.2 mₑ. At the edge's own wavevector, the next band lies 0.02 eV higher. Among the states within 0.1 eV of the edge, that vertical distance falls to zero.", "The remaining notes are on the crystal's structure and ground state.", "The ground state's band edges weren't searched for again with spin–orbit coupling, so its gap with that may be too wide."], "on_the_method": {"known_error": "We have no test on bands as narrow as its electrons' and holes', whose masses depend strongly on the functional, and whose real carriers often hop as small polarons."}}, "run_times": {"this_property": ["r²SCAN single point with band energies, 6 runs (52 atoms, 12 k-points): from 15 s (bands at 1 k-point) to 2.7 min (bands at 320 k-points) on 16 vCPUs (AMD EPYC), summing to 7.0 min.", "BoltzTraP2, band interpolation and Boltzmann transport (52 atoms, 25 bands, 191 irreducible k-points): 6 s on 4 vCPUs (Intel Xeon).", "Together these used 1.9 vCPU-hours."]}}